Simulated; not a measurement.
{"formula": "AgMg2InSe4", "space_group": "I-42m", "property": "point defect", "of": {"defect": "Se vacancy"}, "method": {"name": "DD-RSH-CAM supercell at one k-point, with the atoms held where r²SCAN+rVV10 left them after a search in PBEsol, and corrected for its size", "program": "VASP 6.6.1, with our DFT code for the band gap and the permittivities, and pydefect 0.10.1 for the correction", "known_error": "Seven anion vacancies' levels were 0.2 eV from measured ones on average."}, "notes": ["Charges from +2 to 0 were calculated, in a supercell of 48 atoms whose images lie 11.2 Å apart. There, at one mean-value k-point, away from Γ, VASP relaxed seven defect structures with PBEsol, and then, with r²SCAN+rVV10, the best at each charge that the defect held. A relaxation stops, often at its first step in the second functional, once it is predicted to gain under 4 meV more in the first or 8 meV in the second, and that gain is counted. One that runs out of steps may have up to 50 meV left. The size correction (after Kumagai and Oba) uses a static permittivity of 8.0 to 8.3 by axis.", "VASP then ran DD-RSH-CAM on four of the defect's structures and on the perfect cell, with the atoms held. Those are the states that were stable in r²SCAN or might become so, and the hybrid hasn't tested any other charge. The valence-band top is the perfect cell's highest level, moved by r²SCAN's step from its k-point to the true top, and the gap of 2.9 eV is DD-RSH-CAM's by our DFT code. DD-RSH-CAM's share of exact exchange falls from 100% at short range to 18% at long range, which is the inverse of the crystal's electronic permittivity, and is half way between at 0.4 Å.", "Only the nearest neighbours are listed, so longer bonds may be left out.", "The remaining notes are on the crystal's structure and ground state.", "r²SCAN+rVV10 puts Cu's and Ag's filled d levels too high, so such a compound's gap is typically 0.6 to 1.1 eV too narrow, and can close."], "caution": "Some of these results are doubtful; see the notes after them.", "values": {"host_band_gap_eV": 2.89, "stable_charges": [2, 0], "further_charges_may_be_stable": true, "transition_levels": [{"charges": "+2/0", "above_valence_band_eV": 1.51, "below_conduction_band_eV": 1.38}]}, "structure": {"cell": {"a": 6.051, "c": 11.708}, "sites": [["Ag", "2a", 0, 0, 0], ["Mg", "4d", 0, 0.5, 0.25], ["In", "2b", 0, 0, 0.5], ["Se", "8i", 0.2457, 0.2457, 0.371]], "relaxed_in": "r²SCAN+rVV10", "starting_structure": "a calculated one from the Alexandria database"}, "ground_state": {"method": "r²SCAN+rVV10", "program": "our DFT code", "energy_above_hull_meV_per_atom": 17, "magnetic_order": "none"}, "notes_on_the_results": {"notes": ["As the Fermi level rises through the gap, the defect's charge goes from +2 to 0. (+2/0) lies 1.51 eV above the valence-band top and 1.38 eV below the conduction-band bottom. It takes more than one electron at once (negative U), and there the charge +1 lies 0.13 eV higher. No negative state was found to be stable in the gap.", "Counting from the valence-band top, the study from r²SCAN+rVV10's energies, in HSE06's gap of 2.2 eV, has (+2/0) at 0.78 eV. That puts (+2/0) 1.43 eV below HSE06's conduction-band bottom.", "At a charge of +2, its 2 nearest Mg (at first 2.57 Å away) move about 0.75 Å outwards, its nearest In (at first 2.59 Å away) moves about 0.75 Å outwards, and its nearest Ag (at first 2.65 Å away) moves about 0.65 Å outwards. At a charge of 0, one Ag atom nearby moves 1.0 Å towards the site, and then has 1 In at 2.81 Å, 3 Se at 2.87 to 2.94 Å and 2 Mg at 3.35 to 3.40 Å.", "No run was made at a negative charge, since the search stops where PBEsol shows no level of the defect's own for more electrons, so such a state isn't ruled out."]}, "run_times": {"this_property": ["Our DFT code, r²SCAN DFPT permittivity and Born charges with their ground state (8 atoms, 75 k-points, further k-points of its own for the field's response): 56 s on 4 vCPUs (AMD EPYC).", "Our DFT code, RPA@r²SCAN dielectric matrix at one q-point with its ground state (8 atoms, 4 k-points, 894 empty bands, 150 eV screening cutoff): 24 s on 16 vCPUs (AMD EPYC).", "Our DFT code, DD-RSH-CAM single point (8 atoms, 75 k-points): 48 s on 16 vCPUs (AMD EPYC).", "Our DFT code, r²SCAN single point, 2 runs (8 atoms): 8 s (75 k-points) and 13 s (200 k-points) on 4 vCPUs (AMD EPYC).", "Our DFT code, r²SCAN single point with band energies, 3 runs (8 atoms): from 8 s (75 k-points, bands at 3 k-points) to 15 s (75 k-points, bands at 49 k-points) on 4 vCPUs (AMD EPYC), summing to 34 s.", "Our DFT code, HSE06 single point (8 atoms, 75 k-points): 34 s on 16 vCPUs (AMD EPYC).", "Our DFT code, r²SCAN DFPT Γ-point phonons, permittivity and Born charges with their ground state (8 atoms, 75 k-points, further k-points of its own for the field's response): 42 s on 16 vCPUs (AMD EPYC).", "pydefect, finite-size charge corrections, 12 runs: 2 to 3 s each on 4 vCPUs, summing to 28 s.", "Its runs, timed or not, include those on the perfect crystal, and the semilocal search for the defect's structures."]}}